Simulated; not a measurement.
{"formula": "LuVO3", "space_group": "Pnma", "property": "dielectric response", "method": {"name": "PBEsol+U (U = 2.4 eV on V) perturbation theory, at 0 K, in its magnetic order", "program": "dft", "known_error": "In our tests of PBEsol on magnetic insulators, nearly all with a U, the electronic permittivity was typically 17% above the measured one (17 crystals, whose mean errors ran from 5 to 40%), and the static one typically 15% off, mostly too high, and at worst by about 43% (19, many measured at room temperature)."}, "notes": ["The indices and the reflectance, at normal incidence, hold well below the gap and above the vibrations, and the polarisability is by Clausius and Mossotti's relation. A single permittivity is a mean over directions, and the single index and the reflectance follow from the mean electronic permittivity. The principal indices are listed lowest first, and the birefringence is their spread.", "Tensors have x along a and y in the plane of a and b, and a Born tensor is that of the atom at its site's listed position, with a row for each direction of the field. An element's sites are numbered in the structure's order.", "The listed frequencies are harmonic, at Γ and transverse, with each degenerate set given once. Stability away from Γ wasn't calculated.", "The remaining notes are on the crystal's structure and ground state.", "In our tests on oxides, the gap in r²SCAN with a U missed measured ones by 0.5 eV on average, and was about as often too wide as too narrow.", "r²SCAN+U can choose the wrong magnetic order, or give one to a crystal that really has none."], "caution": "Some of these results are doubtful; see the notes after them.", "values": {"static_permittivity": 18.7, "electronic_permittivity": 6.15, "ionic_permittivity": 12.5, "refractive_index": 2.48, "principal_refractive_indices": [2.398, 2.496, 2.544], "birefringence": 0.146, "reflectance_below_the_gap": 0.181, "electronic_polarisability_Å3_per_formula_unit": 8.16, "static_permittivity_tensor": [[14.5, 0, 0], [0, 22.1, 0], [0, 0, 19.4]], "electronic_permittivity_tensor": [[6.23, 0, 0], [0, 5.75, 0], [0, 0, 6.47]], "born_charges_e": [{"site": "Lu", "mean": 3.79, "tensor": [[3.84, 0, 0.02], [0, 3.54, 0], [0.44, 0, 3.99]]}, {"site": "V", "mean": 3.43, "tensor": [[3.06, -0.52, -0.84], [-0.64, 3.62, -0.32], [-0.58, 0.02, 3.61]]}, {"site": "O1", "mean": -2.5, "tensor": [[-1.88, 0, -0.67], [0, -3.21, 0], [-0.59, 0, -2.42]]}, {"site": "O2", "mean": -2.36, "tensor": [[-2.51, 0.05, 0.59], [0.04, -1.97, 0], [0.53, -0.01, -2.59]]}], "infrared_active_frequencies_cm-1": [103, 119, 147, 179, 193, 203, 277, 313, 314, 316, 317, 333, 353, 360, 427, 432, 457, 466, 473, 504, 538, 541, 544, 556, 567], "permittivity_that_each_adds": [0.25, 0.01, 3.05, 2.16, 0.05, 0.69, 0.02, 0.2, 0.02, 0.36, 1.34, 0.01, 0.02, 0.04, 0.69, 0.16, 0.62, 0.77, 1.14, 0.06, 0.34, 0.28, 0.02, 0.24, 0.0], "other_optical_frequencies_cm-1": [82, 104, 109, 109, 123, 128, 160, 169, 226, 251, 255, 285, 299, 329, 340, 354, 358, 400, 443, 446, 468, 500, 502, 514, 519, 530, 532, 548, 549, 627, 635, 645], "highest_polar_longitudinal_frequency_cm-1": 669}, "structure": {"cell": {"a": 5.634, "b": 7.479, "c": 5.195}, "sites": [["Lu", "4c", 0.0737, 0.25, 0.4784], ["V", "4a", 0, 0, 0], ["O", "4c", 0.4494, 0.25, 0.6252], ["O", "8d", 0.1863, 0.5617, 0.6912]], "relaxed_in": "r²SCAN+U (U = 1 eV on V)", "starting_structure": "a calculated one from the Materials Project"}, "ground_state": {"method": "r²SCAN+U", "program": "dft", "energy_above_hull_meV_per_atom": 0, "magnetic_order": "ferromagnetic"}, "notes_on_the_results": {"notes": ["Perturbation theory here doesn't take r²SCAN+U with spin, so the crystal was relaxed again in PBEsol+U, with a U of 2.4 eV on V. These results are for that crystal, and the structure that is given is the one from which it began. The new cell is 1.2% smaller, and its gap on the k-mesh is 1.00 eV.", "Of the 12.5 that the ions add to the mean permittivity, 3.05 comes from the vibration at 147 cm⁻¹ (kinetic energy 54% O, 25% Lu and 21% V), 2.16 from that at 179 cm⁻¹ (38% O, 32% Lu and 29% V) and 1.34 from that at 317 cm⁻¹ (63% V and 37% O). The lowest vibration that adds 0.1 or more is at 103 cm⁻¹ (85% Lu and 11% V), and adds 0.25. The polar vibrations' mean frequency, weighted by what each adds and taken over inverse squares, is 208 cm⁻¹.", "The lowest optical vibration's kinetic energy is 86% Lu, and the highest one's 100% O.", "With so narrow a gap the electronic permittivity can be far off.", "The structure's symmetry forbids piezoelectricity."]}, "run_times": {"this_property": ["PBEsol+U single point, 4 runs (20 atoms, spin-polarised): from 6 s (24 k-points, light settings) to 20 s (54 k-points) on 4 vCPUs (AMD EPYC), summing to 46 s.", "PBEsol+U single point (20 atoms, 200 k-points, spin-polarised): 36 s on 16 vCPUs (AMD EPYC).", "PBEsol+U search for the lowest filling of the orbitals, 2 runs (20 atoms, 18 k-points, spin-polarised, light settings): 6 to 90 s each on 4 vCPUs (AMD EPYC).", "PBEsol+U relaxation (20 atoms, 54 k-points, spin-polarised, 6 steps): 70 s on 16 vCPUs (Intel Xeon).", "PBEsol+U single point with band energies, 3 runs (20 atoms, 200 k-points, spin-polarised): from 48 s (bands at 38 k-points) to 61 s (bands at 72 k-points) on 16 vCPUs, summing to 2.7 min.", "PBEsol+U DFPT Γ-point phonons, permittivity and Born charges with their ground state (20 atoms, 96 k-points, 384-point k-mesh for the field's response in a reduced basis, spin-polarised): 44 min on 16 vCPUs (AMD EPYC).", "Together these used 13 vCPU-hours."]}}